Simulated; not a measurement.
{"material": "amorphous SiO₂/largely crystalline HfO₂ with an oxide layer of 75% La and 25% Lu", "family": "dipole layers between amorphous silica and largely crystalline hafnia", "design": {"dopant": "Lu", "codopant": "La", "share": 75}, "added_cations_1e14_per_cm2": {"La": 5.44, "Lu": 1.81}, "method": "Learned potentials made this structure. NEP89 quenched the two films, and PET-MAD relaxed them, and then, with every mass set to 25 u, melted the middle of the stack at 5000 K, held it at 3200 K for 4.5 ps, cooled it to 1400 K in 9 ps and then to 100 K, and relaxed it. r²SCAN at 500 eV (PAW, Γ point, dipole correction) then relaxed it for up to 12 steps, towards 0.12 eV/Å. Atoms tagged 0 stayed where the potentials put them, and those tagged 2 moved as one body. The undoped stacks' and crystalline oxides' values were calculated beforehand in the DFT code, with the same PAW files. A threshold shift is the vacuum step of a blank, which is the same stack with a layer of HfO₂, less this stack's.", "check_against_measurements": "This method missed its check: for six elements, differences between mean shifts were 0.32 V off, where 0.25 was allowed and predicting no change gives 0.44. That supports a large change's direction, and not its size. The other quantities are unchecked. No measured shift was compared for Lu.", "limits": "There is no silicon channel, gate metal or fixed charge, and the layer was put at the interface by hand. The potentials have no explicit long-range electrostatics. PET-MAD's energies favour large dipoles more than r²SCAN's do, so it probably exaggerates differences between layers. The slab's free faces can set its gap. The melt's height is fixed by an assumed volume for each oxide, which the added thickness mostly repeats.", "note": "This is one small glass. Its step scatters from glass to glass by 0.6 to 1.2 V, depending on the layer, so only the mean of many is a prediction. A state's shares are as the DFT code divides it among the atoms, and another division would give other shares.", "zero_of_the_shifts": "The blank only adds HfO₂ to HfO₂, which should shift nothing, yet its vacuum step lies 0.26 ± 0.05 V from that of the stack with no layer, for an unknown cause. So the zero of these shifts is unsure by about that much, and those from the blank were mostly more negative than the measured ones.", "threshold_shift_of_all_cells_V": {"mean": -0.518, "standard_error": 0.065, "cells": 128, "mean_from_the_stack_with_no_layer": -0.254}, "r2SCAN": {"vacuum_step_hafnia_less_silica_eV": -1.695, "slab_gap_eV": 4.417, "highest_filled_state_shares": {"O": 0.9, "Si": 0.0, "Hf": 0.02, "La": 0.03, "Lu": 0.05}, "lowest_empty_state_shares": {"O": 0.41, "Si": 0.0, "Hf": 0.58, "La": 0.01, "Lu": 0.0}, "threshold_shift_V": -0.304, "largest_force_left_eV_per_angstrom": 0.085, "dopants": {"La": {"effective_coordination_number": 5.34, "oxygen_bond_angstrom": 2.41, "share_of_its_oxygens_on_Si": 0.36, "share_of_its_oxygens_on_Hf": 0.64}, "Lu": {"effective_coordination_number": 5.04, "oxygen_bond_angstrom": 2.202, "share_of_its_oxygens_on_Si": 0.22, "share_of_its_oxygens_on_Hf": 0.78}}, "Si_O_Si_bridges": 44, "oxygens_on_one_Si": 8, "O_O_bonds": 0}, "HSE06_on_that_structure": {"vacuum_step_hafnia_less_silica_eV": -1.871, "slab_gap_eV": 5.434}, "structure_from_the_learned_potentials": {"cell_angstrom": [10.5, 10.5, 29.0], "elements": "O O O O Si O O Si O O O Si O O Si O O Si O O O O O O O O O O Si O Si O Si O O Si O Si O O O O Si O Si O O Si O O Si Si Si O O Si O O O O O Si Si O Si Si O Si Si Si O O O O O O O O O O O Hf Hf O Hf Hf O O O O O O O O O O O O O Hf O Hf O Hf O O O Hf O O O O Hf O O O O O Hf O Hf O Hf Hf Hf Hf Hf Hf Hf Hf O O O Hf Hf O O Hf O O O Hf O Hf La La O La La O O O O Lu O O O La O O La Lu O O", "tags": "10111101010011110011001101001001100010001001010101010111000000010100100111211111222121211122212122222212121112221111221211211111212212222222111211111111111111111111", "positions_angstrom": [[3.942, 0.916, 10.315], [8.316, 8.392, 5.246], [4.106, 4.785, 12.104], [1.801, 0.123, 11.752], [3.413, 0.494, 11.848], [6.615, 5.285, 11.101], [6.318, 6.711, 5.067], [7.246, 1.559, 14.574], [1.421, 1.264, 5.321], [0.982, 1.892, 9.706], [6.534, 1.057, 5.746], [5.37, 5.598, 5.759], [4.978, 9.15, 9.886], [4.406, 5.162, 9.436], [8.692, 8.77, 11.252], [0.478, 3.256, 11.818], [9.181, 1.003, 5.387], [1.27, 0.757, 8.618], [7.253, 8.744, 17.859], [9.057, 1.546, 10.939], [0.269, 9.429, 5.522], [5.67, 9.144, 5.554], [8.014, 7.469, 11.884], [3.311, 7.461, 8.847], [2.613, 5.385, 7.362], [2.437, 8.927, 14.431], [7.86, 4.992, 7.923], [8.038, 2.604, 7.104], [5.004, 5.439, 10.94], [3.978, 0.631, 5.522], [2.709, 4.539, 5.978], [8.998, 5.96, 10.066], [3.86, 8.075, 10.241], [3.137, 3.019, 6.275], [5.168, 0.045, 7.819], [8.206, 8.943, 8.146], [1.24, 9.801, 9.341], [0.126, 0.5, 5.905], [1.202, 4.577, 5.386], [2.591, 0.856, 7.691], [4.258, 9.761, 12.464], [9.595, 8.329, 7.568], [6.825, 8.054, 5.828], [4.671, 7.044, 11.199], [2.78, 1.459, 6.19], [6.533, 0.83, 10.285], [8.992, 4.563, 5.584], [8.114, 5.887, 11.473], [10.44, 6.802, 5.593], [8.03, 9.981, 12.059], [10.389, 5.257, 6.066], [1.246, 9.372, 10.897], [3.793, 6.082, 8.203], [10.326, 8.781, 11.378], [9.513, 3.564, 9.517], [7.661, 0.964, 11.52], [3.939, 5.173, 5.09], [8.042, 10.459, 7.581], [7.034, 8.044, 7.457], [0.086, 0.824, 7.517], [4.993, 6.322, 7.16], [9.786, 8.22, 5.952], [7.77, 4.099, 6.574], [8.226, 8.92, 9.72], [9.235, 4.966, 8.793], [5.204, 0.203, 9.504], [6.305, 4.276, 5.915], [5.329, 0.082, 6.196], [10.257, 2.59, 10.557], [7.97, 1.132, 6.469], [10.423, 5.112, 7.701], [2.444, 8.249, 11.076], [4.591, 3.509, 20.337], [10.031, 3.551, 20.349], [5.69, 7.021, 23.879], [9.638, 7.035, 20.205], [8.229, 6.968, 16.246], [1.732, 1.455, 18.773], [4.454, 0.031, 20.226], [4.561, 8.757, 18.184], [8.453, 1.769, 22.116], [1.733, 8.766, 23.505], [4.319, 0.017, 22.406], [4.775, 1.597, 18.08], [9.567, 3.519, 22.406], [5.679, 5.168, 19.785], [5.731, 5.264, 21.923], [6.978, 0.195, 19.748], [10.169, 4.449, 15.952], [4.512, 5.635, 18.179], [8.132, 7.015, 23.931], [2.88, 0.017, 23.929], [3.204, 5.268, 22.117], [10.047, 8.431, 17.986], [0.44, 7.019, 23.877], [2.719, 0.08, 16.524], [5.69, 3.517, 23.88], [0.482, 8.765, 21.92], [2.881, 3.517, 23.933], [1.732, 5.267, 23.505], [8.132, 0.016, 23.929], [6.985, 8.766, 23.506], [2.204, 7.213, 16.887], [1.733, 1.765, 23.505], [1.629, 6.867, 19.933], [0.481, 5.268, 21.919], [9.936, 10.418, 20.237], [0.422, 8.642, 19.806], [6.813, 4.646, 16.461], [3.204, 1.768, 22.116], [8.455, 8.766, 22.116], [8.452, 5.268, 22.115], [1.311, 8.872, 15.981], [9.591, 2.267, 18.025], [5.144, 8.116, 14.714], [6.811, 3.548, 19.017], [8.131, 3.518, 23.932], [5.731, 1.759, 21.923], [5.873, 1.853, 19.77], [0.48, 1.758, 21.921], [3.334, 0.188, 18.454], [10.251, 8.041, 15.038], [6.983, 1.765, 23.507], [6.041, 8.95, 19.625], [3.196, 7.213, 18.758], [0.329, 5.275, 19.644], [0.034, 1.735, 19.716], [8.515, 7.144, 18.308], [4.318, 3.518, 22.409], [8.527, 3.79, 17.007], [2.881, 7.016, 23.93], [5.732, 8.765, 21.922], [2.132, 9.12, 18.949], [9.569, 0.018, 22.404], [6.984, 5.267, 23.507], [3.204, 8.767, 22.116], [0.44, 3.519, 23.875], [4.319, 7.019, 22.406], [5.691, 0.018, 23.878], [0.44, 0.017, 23.877], [1.537, 4.776, 18.143], [1.942, 5.245, 16.121], [4.481, 7.031, 20.323], [9.569, 7.018, 22.404], [4.826, 3.475, 16.513], [0.802, 1.903, 16.413], [3.481, 1.641, 12.982], [5.793, 6.926, 16.414], [4.519, 10.368, 14.672], [7.247, 1.731, 12.905], [9.225, 5.24, 18.351], [3.893, 5.54, 15.465], [5.732, 2.016, 15.022], [8.655, 9.232, 16.048], [8.775, 5.256, 12.782], [7.304, 10.469, 14.967], [6.902, 6.864, 19.522], [3.488, 7.173, 13.478], [1.361, 5.746, 14.251], [2.453, 3.324, 15.579], [2.322, 3.619, 12.994], [9.664, 6.037, 14.527], [10.444, 10.402, 16.12], [8.341, 2.398, 15.452]]}, "structure_after_r2SCAN": {"cell_angstrom": [10.5, 10.5, 29.0], "elements": "O O O O Si O O Si O O O Si O O Si O O Si O O O O O O O O O O Si O Si O Si O O Si O Si O O O O Si O Si O O Si O O Si Si Si O O Si O O O O O Si Si O Si Si O Si Si Si O O O O O O O O O O O Hf Hf O Hf Hf O O O O O O O O O O O O O Hf O Hf O Hf O O O Hf O O O O Hf O O O O O Hf O Hf O Hf Hf Hf Hf Hf Hf Hf Hf O O O Hf Hf O O Hf O O O Hf O Hf La La O La La O O O O Lu O O O La O O La Lu O O", "tags": "10111101010011110011001101001001100010001001010101010111000000010100100111211111222121211122212122222212121112221111221211211111212212222222111211111111111111111111", "positions_angstrom": [[3.892, 0.941, 10.227], [8.316, 8.392, 5.246], [4.13, 4.789, 12.058], [1.749, 0.136, 11.683], [3.355, 0.53, 11.753], [6.597, 5.332, 10.942], [6.318, 6.711, 5.067], [7.115, 1.63, 14.347], [1.421, 1.264, 5.321], [0.985, 1.923, 9.673], [6.534, 1.057, 5.746], [5.37, 5.598, 5.759], [4.952, 9.16, 9.856], [4.362, 5.133, 9.411], [8.665, 8.755, 11.25], [0.36, 3.099, 11.872], [9.181, 1.003, 5.387], [1.27, 0.757, 8.618], [7.047, 8.76, 17.543], [9.053, 1.413, 10.766], [0.269, 9.429, 5.522], [5.67, 9.144, 5.554], [8.052, 7.427, 11.919], [3.302, 7.471, 8.809], [2.613, 5.385, 7.362], [2.259, 8.957, 14.146], [7.86, 4.992, 7.923], [8.038, 2.604, 7.104], [4.988, 5.452, 10.884], [3.978, 0.631, 5.522], [2.709, 4.539, 5.978], [9.017, 6.028, 10.007], [3.832, 8.095, 10.198], [3.137, 3.019, 6.275], [5.168, 0.045, 7.819], [8.206, 8.943, 8.146], [1.203, 9.794, 9.307], [0.126, 0.5, 5.905], [1.202, 4.577, 5.386], [2.591, 0.856, 7.691], [4.214, 9.804, 12.337], [9.595, 8.329, 7.568], [6.825, 8.054, 5.828], [4.636, 7.05, 11.141], [2.78, 1.459, 6.19], [6.506, 0.821, 10.196], [8.992, 4.563, 5.584], [8.086, 5.873, 11.366], [10.44, 6.802, 5.593], [7.976, 9.974, 12.023], [10.389, 5.257, 6.066], [1.206, 9.366, 10.861], [3.793, 6.082, 8.203], [10.295, 8.779, 11.359], [9.492, 3.591, 9.564], [7.639, 0.938, 11.399], [3.939, 5.173, 5.09], [8.042, 10.459, 7.581], [7.034, 8.044, 7.457], [0.086, 0.824, 7.517], [4.993, 6.322, 7.16], [9.786, 8.22, 5.952], [7.77, 4.099, 6.574], [8.195, 8.884, 9.72], [9.235, 4.966, 8.793], [5.167, 0.207, 9.468], [6.305, 4.276, 5.915], [5.329, 0.082, 6.196], [10.216, 2.529, 10.529], [7.97, 1.132, 6.469], [10.423, 5.112, 7.701], [2.401, 8.242, 11.015], [4.361, 3.511, 19.989], [9.805, 3.573, 20.019], [5.462, 7.04, 23.533], [9.405, 7.083, 19.88], [8.075, 6.948, 15.958], [1.491, 1.521, 18.427], [4.214, 0.068, 19.884], [4.336, 8.761, 17.842], [8.225, 1.788, 21.771], [1.505, 8.785, 23.16], [4.091, 0.037, 22.06], [4.569, 1.566, 17.714], [9.339, 3.538, 22.06], [5.44, 5.172, 19.446], [5.503, 5.283, 21.577], [6.739, 0.196, 19.424], [9.996, 4.494, 15.735], [4.26, 5.627, 17.869], [7.904, 7.034, 23.586], [2.653, 0.036, 23.584], [2.976, 5.287, 21.772], [9.851, 8.463, 17.649], [0.212, 7.038, 23.532], [2.462, 0.105, 16.215], [5.462, 3.536, 23.535], [0.255, 8.784, 21.575], [2.653, 3.536, 23.588], [1.504, 5.286, 23.16], [7.904, 0.036, 23.584], [6.757, 8.785, 23.161], [1.963, 7.251, 16.58], [1.505, 1.784, 23.16], [1.397, 6.922, 19.626], [0.253, 5.287, 21.574], [9.72, 10.444, 19.901], [0.204, 8.68, 19.471], [6.596, 4.652, 16.146], [2.976, 1.788, 21.771], [8.227, 8.786, 21.771], [8.224, 5.287, 21.77], [1.097, 8.917, 15.661], [9.329, 2.284, 17.723], [5.003, 8.15, 14.527], [6.571, 3.548, 18.652], [7.904, 3.538, 23.587], [5.503, 1.778, 21.578], [5.634, 1.839, 19.423], [0.252, 1.777, 21.576], [3.053, 0.257, 18.123], [10.048, 8.094, 14.696], [6.756, 1.784, 23.162], [5.793, 8.955, 19.276], [2.958, 7.243, 18.436], [0.112, 5.309, 19.351], [-0.197, 1.763, 19.371], [8.322, 7.176, 17.998], [4.09, 3.537, 22.064], [8.29, 3.835, 16.763], [2.653, 7.036, 23.585], [5.504, 8.784, 21.577], [1.926, 9.156, 18.652], [9.341, 0.037, 22.058], [6.756, 5.286, 23.162], [2.976, 8.786, 21.77], [0.213, 3.538, 23.53], [4.091, 7.038, 22.061], [5.463, 0.037, 23.533], [0.212, 0.036, 23.532], [1.35, 4.834, 17.894], [1.716, 5.266, 15.878], [4.259, 7.056, 19.986], [9.341, 7.037, 22.058], [4.596, 3.495, 16.244], [0.438, 1.96, 15.984], [3.404, 1.681, 12.875], [5.623, 6.903, 16.177], [4.402, 10.387, 14.555], [7.216, 1.808, 12.701], [9.013, 5.27, 18.072], [3.675, 5.556, 15.198], [5.61, 2.093, 14.776], [8.445, 9.234, 15.734], [8.684, 5.098, 12.608], [7.11, 10.544, 14.74], [6.654, 6.846, 19.13], [3.332, 7.17, 13.326], [1.181, 5.776, 14.001], [2.234, 3.343, 15.345], [2.267, 3.663, 12.848], [9.489, 6.06, 14.286], [10.204, 10.418, 15.793], [8.254, 2.434, 15.195]]}, "run_times": ["melt and quench of 2 cells with the learned potential PET-MAD, 64 runs (164 atoms): 2,238 to 6,788 s each on 4 vCPUs (AMD EPYC, Intel Xeon).", "r²SCAN relaxation, 128 runs (164 atoms): 142 to 1,430 s each on 16 vCPUs (AMD EPYC, Intel Xeon).", "HSE06 single point, 4 runs (164 atoms): 454 to 847 s each on 16 vCPUs (AMD EPYC, Intel Xeon)."]}